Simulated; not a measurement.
{"formula": "CsCuS3", "space_group": "C2/c", "property": "refractive index and optical absorption", "method": {"name": "r²SCAN+rVV10 by independent particles, moved to HSE06's gap, without excitons, local fields, phonons or spin–orbit coupling", "program": "dft", "known_error": "In our tests on 54 crystals with direct gaps over 1.2 eV, it missed the refractive index measured below the gap by 3% on average, while Abbe numbers were about a quarter too high, and absorption near the edge was often only half the measured."}, "notes": ["Local fields, which are strong in a molecule or a molecular ion, would lower the index most along its bonds, and can halve the birefringence.", "The onsets share the error of HSE06's gap. In our tests on 80 compounds of Cu or Ag, HSE06 missed the measured gap by 0.35 eV on average, and was usually too narrow.", "Coordinates of k are in the reciprocal axes of the conventional cell.", "The remaining notes are on the crystal's structure and ground state.", "r²SCAN+rVV10 puts Cu's and Ag's filled d levels too high, so such a compound's gap is typically 0.6 to 1.1 eV too narrow, and can close."], "caution": "Some of these results are doubtful; see the notes after them.", "values": {"refractive_index_at_long_wavelengths": 2.44, "electronic_permittivity": 5.95, "refractive_index_at_589_nm": 2.79, "refractive_index_at_589_nm_by_polarisation": {"along b": 2.54, "at 23° from c": 2.56, "at 52° from a": 3.21}, "birefringence_at_long_wavelengths": 0.536, "birefringence_at_589_nm": 0.674, "abbe_number": null, "onset_of_direct_absorption_at_1_per_μm_eV": 2.17, "onset_above_band_gap_eV": 0.28, "onset_of_direct_absorption_at_10_per_μm_eV": 2.66, "direct_absorption_at_589_nm_per_μm": 0.3, "efficiency_of_an_ideal_solar_cell_0.5_μm_thick_by_direct_absorption_percent": 16.5}, "structure": {"cell": {"a": 5.95, "b": 13.435, "c": 7.015, "beta": 118.85}, "sites": [["Cs", "4e", 0, 0.1564, 0.25], ["Cu", "4e", 0, 0.4942, 0.25], ["S", "4e", 0, 0.8254, 0.25], ["S", "8f", 0.1693, 0.4112, 0.0679]], "relaxed_in": "r²SCAN+rVV10", "starting_structure": "a calculated one from the Open Quantum Materials Database"}, "ground_state": {"method": "r²SCAN+rVV10", "program": "dft", "energy_above_hull_meV_per_atom": 52, "magnetic_order": "none"}, "notes_on_the_results": {"notes": ["Every transition is moved up by 0.82 eV, which makes the least direct gap 2.09 eV, as in HSE06. The band gap in HSE06 is 1.89 eV, and without phonons nothing is absorbed between the two.", "The transition across r²SCAN+rVV10's least direct gap, at a point near k = (0.32, 0.45, −0.33), is weak: its Kane energy 2|p|²/m is 0.04 eV, as a mean over polarisations. The first transition at that point whose mean Kane energy is 1 eV or more lies 1.59 eV higher.", "Some polarisation reaches 1 per μm at 2.11 eV, and at 2.29 eV all of them do, a spread of 0.18 eV. The first polarisation lies along c and the last along b, 90° apart.", "Up to 9 eV, the mean ε₂, smoothed by 0.1 eV, has peaks of 6.2 at 3.4 eV, 5.5 at 5.4 eV and 5.7 at 7.5 eV.", "Light of 589 nm lies above the direct gap, so the index there is the real part of a complex one, which we haven't tested and which can change fast with the wavelength. The mean index rises by 0.3195 from 656 to 486 nm, for an Abbe number of 5.6, which doesn't count, since the crystal absorbs at or near those wavelengths.", "Sunlight (AM1.5G) offers 17.2 mA/cm² above the band gap of 1.89 eV, of which a film 500 nm thick on a mirror, with no reflection at its front, absorbs 11.4 by direct transitions. With only the radiative loss of a perfect absorber with that gap, a film's efficiency would be 16.5%.", "The remaining notes are on the crystal's structure and ground state.", "The crystal's relaxation moved far from the starting structure."]}, "run_times": {"this_property": ["HSE06 single point with band energies (10 atoms, 80 k-points, bands at 4 k-points): 22 s on 16 vCPUs (AMD EPYC).", "r²SCAN+rVV10 single point with independent-particle optics (10 atoms, 80 k-points, 92 bands, k·p interpolation between the k-points): 51 s on 4 vCPUs (Intel Xeon).", "r²SCAN+rVV10 single point with independent-particle optics (10 atoms, 80 k-points, 1 k-point for the optics, 16 empty bands): 61 s on 4 vCPUs (Intel Xeon).", "Together these used 13 vCPU-minutes."]}}